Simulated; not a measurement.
{"formula": "Gd3O4Cl", "space_group": "Cmcm", "property": "Bader charges", "method": {"name": "r²SCAN, with Bader's analysis of the density", "program": "our DFT code", "known_error": "In our tests on over 100 crystals, our DFT code's and VASP's mean charges of an element differed by 0.01 e in the median, and by about 0.3 e at most, in perchlorates, where our DFT code's match a calculation with all the electrons."}, "notes": ["A Bader charge is not an oxidation state: in a salt it's usually smaller, and in an alloy it also counts how the atoms share the space.", "Our own script averages the atoms' charges, and gives any maximum of the density on a bond between two like atoms of a non-metal or metalloid to those atoms.", "The remaining notes are on the crystal's structure and ground state.", "The gap in r²SCAN is typically 20 to 30% too narrow, by our tests.", "r²SCAN can choose the wrong magnetic order, or give one to a crystal that really has none."], "values": {"mean_charges_e": {"Gd": 2.12, "O": -1.38, "Cl": -0.84}, "mean_basin_volumes_Å3": {"Gd": 15.8, "O": 15.7, "Cl": 31.8}}, "structure": {"cell": {"a": 4.065, "b": 11.839, "c": 11.799}, "sites": [["Gd", "4c", 0, 0.3746, 0.25], ["Gd", "8f", 0, 0.3235, 0.6006], ["O", "4c", 0, 0.5591, 0.25], ["O", "4c", 0, 0.7977, 0.25], ["O", "8f", 0, 0.2658, 0.0889], ["Cl", "4a", 0, 0, 0]], "relaxed_in": "r²SCAN", "starting_structure": "a calculated one, made by putting other elements into a structure from the Materials Project or the Crystallography Open Database and relaxing it with the learned potential PET-OMat"}, "ground_state": {"method": "r²SCAN", "program": "our DFT code", "energy_above_hull_meV_per_atom": 8, "magnetic_order": "antiferromagnetic"}, "run_times": {"this_property": ["Our DFT code, r²SCAN single point with Bader charges (16 atoms, 180 k-points, spin-polarised): 66 s on 16 vCPUs (Intel Xeon)."]}}